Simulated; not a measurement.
{"subject": "Segregation of C to the coincidence interface of Ir(111) with O-terminated α-quartz SiO2(0001)", "series": ["Guests at the coincidence interface of Ir(111) with O-terminated α-quartz SiO2(0001), in which the guest changes", "C at the interfaces of Ir (fcc), in which the other material or the faces that meet changes"], "method": "Plane-wave PAW r²SCAN, at a cutoff of 570 eV, with no spin–orbit coupling, zero-point energy or entropy. The periodic cell has 146 sites and one guest for every 0.83 nm² of the interface, 9.8 Å from its images. Its size is fixed, and its second interface, whose atoms are held, is 12.7 Å away across the Ir. The learned potential PET-MAD proposed forms at the interface from 100 starts, and from more in a second search. r²SCAN relaxed 9 of those forms, mostly the likeliest to be lowest. The perfect crystal, in a cell of 108 sites, was searched likewise. The starts had the guest both on sites and in holes, and an atom that it replaces goes to the perfect crystal. A guest beside a vacancy wasn't tried, and a large one may lie lower there. Nor was it tried on the sites of the SiO2 or inside that, where it may lie lower. Relaxations ran to 0.015 eV/Å, looser than the program's default, on 6 k-points with a Gaussian smearing of 0.25 eV. Each energy is a single point on 31 k-points, at a smearing of 0.15 eV, with a search for lower electronic states, extrapolated to no smearing. In those the program solves a few k-points and interpolates to the rest, which isn't its default, and the search's trials take a coarser mesh. The other cells' meshes are about as dense. The other methods are such single points on r²SCAN's lowest structures, scaled to their own volume of Ir: PBEsol (510 eV, lengths × 0.9959) and RPBE (510 eV, lengths × 1.011). Neighbours are an element's atoms up to 1.25 times as far as its nearest. A segregation energy is a form's energy less that of the guest's lowest form in the perfect crystal, so a negative one means that the interface binds it. Whether the guest would dissolve or precipitate isn't tested.", "known_errors": "In our tests on 6 cases at interfaces, twice the area moved the lowest segregation energy by 0.04 eV on average (8% of the mean size, and at most 0.11 eV), and the change in the work of separation by 0.07 eV on average (8% of the mean size, and at most 0.18 eV). Harder searches on other potentials found a form over 0.05 eV lower, in the bulk or at the interface, in none of 20 random cases, and on the faces in 4 of 20. None of those tests had a compound wire or SiO2. ", "lab_check": "Too few measurements could be compared to pass or fail our segregation energies at interfaces. Against the only one, a loosely measured enthalpy at Al's interface with Al₂O₃, r²SCAN bound the guest too weakly, by 57% of the measured size.", "clean_interface": {"method": "r²SCAN", "surface_cells_of_wire_and_partner": [13, 4], "angle_between_their_shortest_lattice_vectors_deg": 13.9, "wire_strain_percent": 0, "partner_principal_strains_percent": [-0.4, -0.4], "wire_thickness_A": 12.7, "partner_thickness_A": 11.1, "wire_atoms_in_a_full_layer": 13, "wire_atoms_added_at_the_interface": 0, "wires_outer_layers": [{"atoms": 13, "spacing_from_the_partners_first_layer_A": 1.86}], "pairs_across_the_interface": {"Ir-O": {"shortest_A": 1.94, "within_2.48_A": {"pairs_per_nm2": 14.4, "mean_A": 2.1}}, "Ir-Si": {"shortest_A": 3.01, "within_3.02_A": {"pairs_per_nm2": 1.2, "mean_A": 3.01}}}, "work_of_parting_one_layer_within_the_wire_J_m2": 5.17, "bonds_that_the_partners_bare_face_formed_A": {"O-O": [1.6, 1.61, 1.61, 1.61]}, "partner": "Every layer of it has distorted, by 0.25 to 0.74 Å.", "found_by": "learned potentials' searches over translations and the number of the wire's atoms, with the lowest forms relaxed in r²SCAN. The orientation and termination were chosen, and the interface was kept sharp."}, "doubts": ["Some of these results are doubtful; see the notes after them."], "in_the_perfect_crystal": [{"form": "interstitial", "r²SCAN": {"nearest_site_of_the_clean_cell_A": 1.92, "guest_to_neighbours_A": {"Ir": [2.03, 2.03, 2.03, 2.03, 2.03, 2.03]}, "guest_Voronoi_volume_A3": 8.4, "largest_move_of_the_host_A": 0.11, "guest_Bader_charge_e": -0.67}}, {"form": "off its site, with one Ir site left empty 1.9 Å away", "r²SCAN": {"site_without_the_guest": {"neighbours": "12 Ir at a mean 2.72 Å", "Voronoi_volume_A3": 14.2}, "guest_off_that_site_A": 1.86, "guest_to_neighbours_A": {"Ir": [1.99, 1.99, 1.99, 1.99, 2.05]}, "guest_Voronoi_volume_A3": 11.3, "largest_move_of_the_host_A": 0.08, "guest_Bader_charge_e": -0.59, "above_the_lowest_eV": 0.56}}], "at_the_interface": [{"form": "interstitial, 1.0 Å from the plane, towards the SiO2", "such_places_per_nm2": 1.2, "r²SCAN": {"nearest_site_of_the_clean_cell_A": 1.37, "guest_to_neighbours_A": {"O": [1.29, 1.31]}, "guest_Voronoi_volume_A3": 9.9, "largest_move_of_the_host_A": 1.19, "guest_Bader_charge_e": 1.38, "segregation_energy_eV": -2.87}}, {"form": "off its site, 0.3 Å from the plane, towards the SiO2, with one Ir site left empty 1.9 Å away", "such_places_per_nm2": 1.2, "r²SCAN": {"site_without_the_guest": {"neighbours": "1 O at a mean 2.15 Å and 9 Ir at a mean 2.71 Å", "Voronoi_volume_A3": 14.3}, "guest_off_that_site_A": 1.95, "guest_to_neighbours_A": {"O": [1.26]}, "guest_Voronoi_volume_A3": 12.4, "largest_move_of_the_host_A": 0.66, "guest_Bader_charge_e": 0.58, "segregation_energy_eV": -2.32}}, {"form": "off its site, 0.3 Å from the plane, towards the SiO2, with one Ir site left empty 1.9 Å away", "such_places_per_nm2": 1.2, "r²SCAN": {"site_without_the_guest": {"neighbours": "2 O at a mean 2.15 Å and 9 Ir at a mean 2.79 Å", "Voronoi_volume_A3": 13.6}, "guest_off_that_site_A": 1.89, "guest_to_neighbours_A": {"O": [1.27]}, "guest_Voronoi_volume_A3": 12.5, "largest_move_of_the_host_A": 0.7, "guest_Bader_charge_e": 0.56, "segregation_energy_eV": -2.17}}, {"form": "interstitial, 0.3 Å from the plane, towards the SiO2", "such_places_per_nm2": 1.2, "r²SCAN": {"nearest_site_of_the_clean_cell_A": 1.56, "guest_to_neighbours_A": {"O": [1.29]}, "guest_Voronoi_volume_A3": 9.5, "largest_move_of_the_host_A": 1.14, "guest_Bader_charge_e": 0.44, "segregation_energy_eV": -1.79}}, {"form": "off its site, 0.2 Å from the plane, towards the SiO2, with one Ir site (the tightest) left empty 1.9 Å away", "such_places_per_nm2": 1.2, "r²SCAN": {"site_without_the_guest": {"neighbours": "1 O at a mean 1.94 Å and 9 Ir at a mean 2.71 Å", "Voronoi_volume_A3": 13.2}, "guest_off_that_site_A": 1.89, "guest_to_neighbours_A": {"O": [1.26]}, "guest_Voronoi_volume_A3": 12.0, "largest_move_of_the_host_A": 0.94, "guest_Bader_charge_e": 0.59, "segregation_energy_eV": -1.72}}, {"form": "off its site, 1.8 Å from the plane, with one Ir site (the roomiest) left empty 1.6 Å away", "such_places_per_nm2": 1.2, "r²SCAN": {"site_without_the_guest": {"neighbours": "9 Ir at a mean 2.69 Å, 5 O at a mean 3.34 Å and 2 Si at a mean 3.95 Å", "Voronoi_volume_A3": 16.3}, "guest_off_that_site_A": 1.62, "guest_to_neighbours_A": {"Ir": [1.95, 1.95, 2.0, 2.03, 2.2]}, "guest_Voronoi_volume_A3": 12.6, "largest_move_of_the_host_A": 0.11, "guest_Bader_charge_e": -0.6, "segregation_energy_eV": -0.88}}], "lowest_form": {"segregation_energy_eV": {"r²SCAN": -2.87, "PBEsol": -2.46, "RPBE": -2.72}, "agreement": "The methods agree on the sign. In r²SCAN, PBEsol and RPBE the interface binds the guest. They span 0.41 eV, or 14% of the largest."}, "cohesion": {"method": "The cell is parted between its two materials by 13 Å of vacuum, with a dipole correction, and relaxed. The change in the work of separation is the guest's energy on the faces less that in its lowest form at the interface (Rice and Wang's measure), so a positive one strengthens it and a negative one embrittles it. This is ideal brittle parting, with no plasticity, and it matters only as far as the guest gathers there. r²SCAN relaxed 3 of the potential's forms on the faces. The two materials stay joined at the cell's second interface.", "lab_check": "This sort missed its lab check, of the sign of a guest's effect on adhesion. With the guest in the lowest form that counted on either face, r²SCAN (in some cases r²SCAN+rVV10) had the right sign in 12 of 13 cases where it lowers a measured adhesion, and in 6 of 11 where it raises one (3 of 11 before we found values on oxides' faces unsound, and stopped counting them). With the guest kept on the wire's face those were 9 of 13 and 9 of 11. Most of the measurements are loose, and a bare face can be far more reactive than a real one.", "doubts": ["The bare oxygen-rich face is far more reactive than a real one, and the lowest way of pairing its oxygens wasn't searched for.", "Some of these results are doubtful; see the notes after them."], "with_the_guest_on_the_face_of_the_wire": {"form": "added, 1.1 Å beyond the outermost plane of the face of Ir", "r²SCAN": {"guest_to_neighbours_A": {"Ir": [1.93, 1.93, 1.93]}, "largest_move_of_the_host_A": 0.11, "guest_Bader_charge_e": -0.49, "change_in_work_function_eV": 0.04, "segregation_energy_eV": -2.42}, "change_in_work_of_separation_eV_per_guest": {"r²SCAN": 0.45, "PBEsol": 0.22, "RPBE": 0.53}, "at_this_coverage": {"r²SCAN": {"J_m2": 0.09, "percent_of_the_clean_work": 2.5}}, "agreement": "The methods agree on the sign. In r²SCAN, PBEsol and RPBE it raises the work of this parting, which may not be the easiest. They span 0.31 eV, or 58% of the largest."}, "with_the_guest_on_the_face_of_the_other_material": "No value is given. That parting may be the easier one.", "notes_on_the_results": {"doubts": ["So its faces are metastable, and the value of a guest that disturbs them is unsure by up to about 3.6 eV."]}}, "structure": {"about": "The lowest form at the interface, relaxed in r²SCAN, in Å, from the guest outwards. The interface is normal to z.", "cell": [[9.515, 2.354, 0.0], [-6.797, 7.063, 0.0], [0.9, 0.048, 23.887]], "atoms": "C 0.00 0.00 0.00; O -0.96 0.23 0.83; O 1.15 -0.24 0.57; Ir -0.16 -0.06 -1.90; Si 1.73 -1.72 1.09; Si -1.92 1.57 1.16; O 0.76 -2.23 2.25; O 1.75 -2.75 -0.12; Ir 1.19 2.27 -2.02; Ir 2.56 -0.06 -2.03; O 1.58 2.49 1.49; O -1.76 -2.49 1.37; O -2.36 2.37 -0.15; O -0.97 2.46 2.09; Ir 1.22 -2.43 -2.01; Ir -1.54 2.30 -2.00; Ir -1.50 -2.38 -2.02; O 0.63 0.80 3.33; Ir -2.85 -0.08 -2.04; Si 0.53 2.28 2.69; Si -0.80 -2.39 2.67; O -3.15 0.89 1.89; O 3.19 -1.34 1.57; O -1.13 -1.13 3.65; Ir 1.20 0.72 -4.19; Si -0.24 -0.01 4.42; Ir -0.15 -1.64 -4.16; Ir -1.52 0.73 -4.18; Ir 3.90 -2.39 -2.04; Ir -0.16 3.08 -4.13; O 0.69 3.33 3.88; Ir 2.56 -1.64 -4.17; Ir -4.21 2.29 -2.03; O -0.92 -3.75 3.49; Si 4.18 -1.60 2.82; Ir -2.87 -1.65 -4.17; Si -4.37 0.81 2.93; O -1.27 0.94 5.21; O 5.47 0.03 0.03; O 3.80 -0.59 4.01; O 0.78 -0.63 5.49; Ir 5.30 -0.05 -1.94; O -4.48 -0.70 3.46; O -5.73 -0.15 0.02; Ir 3.93 0.72 -4.12; Ir 2.56 3.08 -4.13; Ir 1.18 -4.01 -4.13; Ir -5.59 -0.08 -1.94; Ir -1.52 -4.01 -4.10; Ir -2.88 3.07 -4.19; Ir -4.26 0.70 -4.13; O 3.92 -3.10 3.33; O -4.08 1.80 4.16; O 1.95 -2.94 5.07; O -5.74 1.29 2.22; O 5.69 -1.37 2.31; O 3.15 1.58 5.31; Si 4.38 0.77 4.64; Ir 1.20 -0.86 -6.35; Ir -0.16 1.49 -6.36; Si 6.41 -0.95 0.91; Ir -1.52 -0.85 -6.38; Si 1.59 -1.83 6.18; Si 1.32 4.62 4.59; Si -3.59 3.26 4.60; Si -6.60 0.88 0.91; Ir 5.29 -1.63 -4.12; Si -1.62 1.96 6.43; Ir 2.57 1.51 -6.37; O 6.66 -2.31 0.06; O -2.53 3.15 5.81; Ir -0.16 -3.22 -6.36; Ir -2.88 1.50 -6.38; O -6.93 2.21 0.05; Ir 6.65 -2.41 -1.92; O -0.27 2.61 7.01; Ir 3.92 -0.85 -6.36; Ir 1.21 3.86 -6.36; Ir -6.95 2.28 -1.92; Ir 2.56 -3.21 -6.37; Ir -1.51 3.85 -6.35; Si 3.19 2.92 6.23; O 2.94 -1.29 6.88; Ir -2.88 -3.21 -6.34; Ir -4.24 -0.86 -6.34; O 0.67 -2.51 7.31; O -1.93 -2.34 7.22; O 5.51 0.39 5.72; O -2.43 1.23 7.61; O -4.78 0.69 6.66; O 2.30 2.80 7.55; Si -0.65 -2.21 8.16; Ir -5.59 1.49 -6.35; Ir -0.16 -0.07 -8.59; Si 0.83 2.65 8.18; O -6.88 1.84 5.42; Ir 2.57 -0.07 -8.57; Si -3.91 0.71 8.02; Ir 1.20 2.28 -8.58; O -0.65 -0.81 8.94; Ir -1.52 2.29 -8.58; Ir 1.20 -2.43 -8.59; Ir -1.52 -2.43 -8.57; Ir -2.88 -0.08 -8.58; O 6.95 -1.83 5.51; Si 6.35 -0.73 6.51; Si 3.92 -1.63 8.12; O 0.88 1.30 9.04; O 5.44 -1.48 7.60; O -3.71 -0.69 8.84; Ir 3.92 -2.43 -8.58; Ir -4.24 2.27 -8.56; O -0.62 -3.37 9.34; O 3.63 -0.46 9.27; O 0.59 3.91 9.21; O 3.64 -3.04 8.88; Ir 5.29 -0.07 -8.59; Ir -5.59 -0.07 -8.58; O -4.73 1.72 9.00; Ir 1.21 0.71 -10.76; Ir -1.53 0.71 -10.78; Ir -0.15 -1.62 -10.84; Ir -0.64 -0.78 10.91; Ir 6.65 -2.42 -8.55; Ir 0.75 1.48 10.99; Ir -0.16 3.05 -10.75; Ir 2.57 -1.64 -10.76; Ir 2.16 -0.83 10.95; Ir -1.96 1.55 10.97; Ir -6.95 2.28 -8.58; Ir -2.89 -1.62 -10.84; Ir -3.37 -0.78 10.83; Ir 0.70 -3.18 10.95; Ir 3.95 0.73 -10.77; Ir -1.52 -3.99 -10.73; Ir -1.96 -3.16 10.96; Ir -0.59 3.87 10.92; Ir 1.22 -3.98 -10.84; Ir -2.87 3.09 -10.82; Ir -4.24 0.72 -10.80; Ir 3.46 1.57 11.00; Ir 2.05 3.84 10.98; Ir 3.51 -3.16 10.87; Ir 4.83 -0.80 10.95; Ir -4.71 1.58 10.92; Ir 5.28 -1.62 -10.82; Ir -6.95 0.74 -10.83"}, "notes_on_the_results": {"doubts": ["A form that counts at the interface moves three or more of the host's atoms by over 0.6 Å in this narrow cell, so its energy may depend on the coverage. "]}, "run_times": ["relaxations with the learned potential PET-MAD, which propose the guest's sites, 4 runs (108 to 146 atoms): 80 to 1,203 s each on 16 vCPUs (AMD EPYC, Intel Xeon).", "r²SCAN relaxation, 4 runs (108 to 109 atoms): 135 to 255 s each on 8 vCPUs (AMD EPYC).", "r²SCAN single point, with a search for lower electronic states, in the DFT code (108 atoms): 302 s on 16 vCPUs (AMD EPYC).", "r²SCAN single point, with a search for lower electronic states, in the DFT code, 9 runs (108 to 147 atoms): 42 to 78 s each on one H200.", "PBEsol stresses of the perfect crystal, for its lattice, in the DFT code (1 atoms): 5 s on 16 vCPUs (AMD EPYC).", "PBEsol single point, with a search for lower electronic states, in the DFT code (109 atoms): 152 s on 16 vCPUs (AMD EPYC).", "PBEsol single point, with a search for lower electronic states, in the DFT code, 4 runs (108 to 147 atoms): 22 to 34 s each on one H200.", "RPBE stresses of the perfect crystal, for its lattice, in the DFT code (1 atoms): 5 s on 16 vCPUs (AMD EPYC).", "RPBE single point, with a search for lower electronic states, in the DFT code (109 atoms): 151 s on 16 vCPUs (Intel Xeon).", "RPBE single point, with a search for lower electronic states, in the DFT code, 5 runs (108 to 147 atoms): 26 to 38 s each on one H100.", "r²SCAN relaxation, 13 runs (146 to 147 atoms): 18 to 37 s each on one H100.", "r²SCAN relaxation, 11 runs (146 to 147 atoms): 18 to 35 s each on one H200.", "r²SCAN single point, with a search for lower electronic states, in the DFT code, 3 runs (146 to 147 atoms): 55 to 93 s each on one H100.", "PBEsol single point, with a search for lower electronic states, in the DFT code, 2 runs (147 atoms): 32 to 49 s each on one H100.", "RPBE single point, with a search for lower electronic states, in the DFT code (147 atoms): 38 s on one H200."]}